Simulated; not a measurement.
{"material": "amorphous SiO₂/largely crystalline HfO₂ with an oxide layer of 75% Tl and 25% Sc", "family": "dipole layers between amorphous silica and largely crystalline hafnia", "design": {"dopant": "Sc", "codopant": "Tl", "share": 75}, "added_cations_1e14_per_cm2": {"Sc": 1.81, "Tl": 5.44}, "method": "Learned potentials made this structure. NEP89 quenched the two films, and PET-MAD relaxed them, and then, with every mass set to 25 u, melted the middle of the stack at 5000 K, held it at 3200 K for 4.5 ps, cooled it to 1400 K in 9 ps and then to 100 K, and relaxed it. r²SCAN at 500 eV (PAW, Γ point, dipole correction) then relaxed it for up to 12 steps, towards 0.12 eV/Å. Atoms tagged 0 stayed where the potentials put them, and those tagged 2 moved as one body. The undoped stacks' and crystalline oxides' values were calculated beforehand in the DFT code, with the same PAW files. A threshold shift is the vacuum step of a blank, which is the same stack with a layer of HfO₂, less this stack's.", "check_against_measurements": "This method missed its check: for six elements, differences between mean shifts were 0.32 V off, where 0.25 was allowed and predicting no change gives 0.44. That supports a large change's direction, and not its size. The other quantities are unchecked. Measured with Sc alone, in other stacks: −0.05 V for a whole film of its oxide, with fixed charge taken out (Adachi et al., ECS Transactions 11(4), 157, 2007). No measured shift was compared for Tl.", "limits": "There is no silicon channel, gate metal or fixed charge, and the layer was put at the interface by hand. The potentials have no explicit long-range electrostatics. PET-MAD's energies favour large dipoles more than r²SCAN's do, so it probably exaggerates differences between layers. The slab's free faces can set its gap. The melt's height is fixed by an assumed volume for each oxide, which the added thickness mostly repeats.", "note": "This is one small glass. Its step scatters from glass to glass by 0.6 to 1.2 V, depending on the layer, so only the mean of many is a prediction. A state's shares are as the DFT code divides it among the atoms, and another division would give other shares.", "zero_of_the_shifts": "The blank only adds HfO₂ to HfO₂, which should shift nothing, yet its vacuum step lies 0.26 ± 0.05 V from that of the stack with no layer, for an unknown cause. So the zero of these shifts is unsure by about that much, and those from the blank were mostly more negative than the measured ones.", "threshold_shift_of_all_cells_V": {"mean": -1.043, "standard_error": 0.072, "cells": 125, "mean_from_the_stack_with_no_layer": -0.776}, "r2SCAN": {"vacuum_step_hafnia_less_silica_eV": -0.191, "slab_gap_eV": 3.292, "highest_filled_state_shares": {"O": 0.57, "Si": 0.01, "Hf": 0.02, "Sc": 0.01, "Tl": 0.4}, "lowest_empty_state_shares": {"O": 0.33, "Si": 0.01, "Hf": 0.07, "Sc": 0.01, "Tl": 0.59}, "threshold_shift_V": -2.194, "largest_force_left_eV_per_angstrom": 0.077, "dopants": {"Sc": {"effective_coordination_number": 4.82, "oxygen_bond_angstrom": 2.068, "share_of_its_oxygens_on_Si": 0.2, "share_of_its_oxygens_on_Hf": 0.8}, "Tl": {"effective_coordination_number": 3.03, "oxygen_bond_angstrom": 2.584, "share_of_its_oxygens_on_Si": 0.44, "share_of_its_oxygens_on_Hf": 0.69}}, "Si_O_Si_bridges": 45, "oxygens_on_one_Si": 6, "O_O_bonds": 0}, "structure_from_the_learned_potentials": {"cell_angstrom": [10.5, 10.5, 29.0], "elements": "O Si Si Si O O O Si O O O Si Si O Si O Si Si Si O Si O O Si O O O Si Si O O O O O Si O O Si O O Si O O O O Si O O Si O O O O Si O Si O O O Si Si O O Si O O O O O O O O Hf O O Hf O O O O Hf O O Hf Hf O Hf O O O Hf O Hf O O O O O Hf O Hf O O O Hf O O Hf O O Hf Hf O O Hf O O O O Hf Hf O O O O Hf O Hf O O Hf O O O Hf O O O Hf O Hf O O Hf O Sc Tl Tl Tl Sc Tl Tl O O O Tl O O", "tags": "11100011111001000110111001011001110001011000001100101011000001110010000121212211121221122211111221212111221211112122221122111122221211222222112111111111111111", "positions_angstrom": [[4.599, 2.751, 12.364], [5.337, 3.177, 11.003], [6.756, 6.933, 9.12], [1.159, 3.825, 6.016], [6.919, 7.622, 6.032], [6.469, 1.469, 6.253], [0.126, 4.025, 9.899], [9.944, 2.769, 10.746], [7.708, 0.028, 13.942], [7.916, 0.194, 11.248], [3.855, 8.681, 10.969], [8.874, 3.632, 6.342], [10.361, 4.846, 8.517], [3.758, 0.749, 11.102], [3.841, 4.795, 5.82], [1.033, 4.197, 7.603], [7.846, 0.888, 6.931], [6.984, 0.612, 9.966], [3.222, 10.0, 10.231], [4.77, 3.497, 5.421], [7.746, 4.856, 11.024], [10.084, 1.267, 10.072], [4.468, 0.531, 13.786], [8.081, 8.376, 6.916], [1.217, 0.791, 8.253], [8.433, 5.76, 12.175], [1.856, 8.238, 7.434], [8.664, 6.979, 13.249], [0.47, 0.027, 9.439], [8.982, 2.022, 6.635], [10.392, 9.069, 8.885], [6.174, 1.982, 10.295], [6.031, 7.33, 10.504], [7.618, 6.934, 14.515], [2.26, 1.358, 7.15], [3.602, 4.779, 7.419], [3.718, 9.927, 8.643], [7.64, 9.734, 12.562], [2.317, 4.683, 5.228], [8.442, 3.392, 10.814], [3.758, 1.362, 12.634], [7.567, 8.204, 8.475], [1.594, 2.268, 6.001], [10.159, 4.002, 5.39], [4.715, 6.122, 5.498], [6.066, 3.047, 6.304], [6.232, 4.458, 11.411], [5.928, 9.883, 9.917], [0.318, 7.854, 7.909], [0.245, 6.421, 8.683], [0.505, 2.572, 14.832], [8.157, 9.908, 6.374], [2.246, 1.717, 13.059], [4.162, 3.597, 8.361], [0.022, 2.694, 12.22], [5.475, 8.752, 10.99], [7.372, 3.883, 5.78], [3.384, 2.216, 7.962], [7.768, 0.681, 8.516], [3.17, 9.232, 7.267], [5.41, 7.195, 6.508], [4.193, 3.785, 9.96], [7.72, 5.717, 9.624], [1.154, 2.914, 13.406], [5.585, 6.609, 8.023], [2.811, 0.039, 6.374], [1.618, 10.002, 10.46], [9.612, 7.793, 6.788], [8.996, 4.578, 7.664], [4.389, 8.449, 6.576], [5.712, 3.369, 7.876], [6.107, 9.108, 12.427], [4.23, 0.029, 23.344], [4.311, 8.694, 19.61], [5.702, 0.03, 21.959], [8.48, 0.044, 19.608], [2.937, 8.787, 23.716], [8.222, 7.029, 21.764], [9.635, 1.778, 20.026], [9.629, 8.651, 19.593], [9.041, 7.053, 16.084], [8.225, 3.53, 21.766], [1.822, 8.875, 20.096], [4.23, 3.53, 23.346], [6.814, 5.283, 22.25], [7.062, 8.702, 19.999], [3.296, 10.492, 19.609], [5.697, 7.031, 21.957], [0.131, 1.779, 23.767], [0.13, 8.781, 23.769], [8.49, 3.499, 19.628], [1.801, 5.166, 20.106], [0.658, 5.112, 18.351], [9.886, 3.352, 18.088], [4.625, 3.602, 18.007], [2.976, 0.031, 21.758], [5.378, 8.779, 23.772], [1.565, 7.014, 18.206], [9.482, 3.53, 23.347], [7.142, 3.594, 18.156], [1.563, 5.284, 22.245], [7.122, 1.792, 20.055], [4.642, 0.072, 18.041], [1.91, 0.101, 18.089], [1.567, 1.782, 22.243], [0.446, 7.033, 21.954], [10.024, 6.875, 14.104], [6.817, 1.78, 22.252], [9.911, 0.183, 18.114], [4.371, 1.806, 19.798], [5.79, 8.89, 18.15], [8.391, 7.065, 19.685], [5.702, 3.531, 21.96], [7.07, 5.367, 20.096], [1.566, 8.782, 22.242], [0.451, 0.032, 21.953], [0.128, 5.281, 23.769], [5.375, 5.281, 23.772], [1.902, 3.468, 18.087], [3.252, 3.533, 19.643], [9.48, 7.031, 23.346], [8.228, 0.024, 21.766], [4.327, 5.302, 19.87], [1.854, 1.793, 20.135], [5.863, 9.021, 16.11], [0.585, 1.77, 18.582], [2.974, 3.532, 21.762], [9.485, 0.028, 23.346], [8.188, 5.283, 23.72], [8.191, 1.782, 23.721], [0.674, 8.951, 18.305], [2.934, 5.286, 23.716], [7.158, 0.057, 18.138], [7.785, 6.979, 17.75], [6.815, 8.78, 22.25], [2.97, 7.04, 21.76], [0.449, 3.533, 21.954], [2.938, 1.783, 23.715], [4.227, 7.032, 23.345], [5.378, 1.78, 23.772], [5.768, 5.211, 18.517], [5.886, 1.768, 16.226], [8.188, 8.78, 23.722], [5.856, 1.78, 18.27], [5.058, 6.91, 17.791], [5.978, 0.201, 15.066], [1.726, 6.125, 14.946], [3.883, 3.155, 15.59], [5.172, 7.034, 15.048], [3.104, 7.048, 19.675], [0.017, 0.02, 14.611], [2.285, 5.62, 11.264], [1.813, 4.366, 13.221], [10.188, 5.573, 16.597], [8.611, 8.422, 12.462], [8.797, 3.404, 15.622], [10.245, 8.482, 16.554], [9.594, 5.395, 19.606]]}, "structure_after_r2SCAN": {"cell_angstrom": [10.5, 10.5, 29.0], "elements": "O Si Si Si O O O Si O O O Si Si O Si O Si Si Si O Si O O Si O O O Si Si O O O O O Si O O Si O O Si O O O O Si O O Si O O O O Si O Si O O O Si Si O O Si O O O O O O O O Hf O O Hf O O O O Hf O O Hf Hf O Hf O O O Hf O Hf O O O O O Hf O Hf O O O Hf O O Hf O O Hf Hf O O Hf O O O O Hf Hf O O O O Hf O Hf O O Hf O O O Hf O O O Hf O Hf O O Hf O Sc Tl Tl Tl Sc Tl Tl O O O Tl O O", "tags": "11100011111001000110111001011001110001011000001100101011000001110010000121212211121221122211111221212111221211112122221122111122221211222222112111111111111111", "positions_angstrom": [[4.6, 2.788, 12.334], [5.343, 3.216, 10.983], [6.752, 6.935, 9.114], [1.159, 3.825, 6.016], [6.919, 7.622, 6.032], [6.469, 1.469, 6.253], [0.13, 4.025, 9.897], [9.958, 2.759, 10.746], [7.898, -0.027, 13.844], [7.933, 0.251, 11.194], [3.885, 8.723, 11.012], [8.874, 3.632, 6.342], [10.361, 4.846, 8.517], [3.741, 0.808, 11.029], [3.841, 4.795, 5.82], [1.033, 4.197, 7.603], [7.846, 0.888, 6.931], [6.968, 0.643, 9.947], [3.238, 10.008, 10.231], [4.77, 3.497, 5.421], [7.781, 4.827, 10.955], [10.126, 1.259, 10.09], [4.537, 0.517, 13.655], [8.081, 8.376, 6.916], [1.217, 0.791, 8.253], [8.593, 5.732, 12.009], [1.856, 8.238, 7.434], [8.85, 7.003, 13.012], [0.486, 0.017, 9.443], [8.982, 2.022, 6.635], [10.392, 9.069, 8.885], [6.153, 2.012, 10.258], [6.033, 7.341, 10.493], [7.844, 6.942, 14.296], [2.26, 1.358, 7.15], [3.602, 4.779, 7.419], [3.718, 9.927, 8.643], [7.745, 9.718, 12.456], [2.317, 4.683, 5.228], [8.443, 3.349, 10.746], [3.776, 1.385, 12.576], [7.567, 8.204, 8.475], [1.594, 2.268, 6.001], [10.159, 4.002, 5.39], [4.715, 6.122, 5.498], [6.066, 3.047, 6.304], [6.278, 4.464, 11.41], [5.925, 9.904, 9.913], [0.318, 7.854, 7.909], [0.245, 6.421, 8.683], [0.497, 2.378, 14.823], [8.157, 9.908, 6.374], [2.266, 1.719, 13.008], [4.162, 3.597, 8.361], [0.025, 2.722, 12.223], [5.504, 8.77, 10.994], [7.372, 3.883, 5.78], [3.384, 2.216, 7.962], [7.768, 0.681, 8.516], [3.17, 9.232, 7.267], [5.41, 7.195, 6.508], [4.202, 3.829, 9.949], [7.69, 5.687, 9.559], [1.152, 2.862, 13.441], [5.585, 6.609, 8.023], [2.811, 0.039, 6.374], [1.635, 9.968, 10.447], [9.612, 7.793, 6.788], [8.996, 4.578, 7.664], [4.389, 8.449, 6.576], [5.712, 3.369, 7.876], [6.196, 9.116, 12.404], [4.478, 0.073, 23.02], [4.549, 8.734, 19.296], [5.951, 0.074, 21.635], [8.73, 0.085, 19.28], [3.186, 8.831, 23.392], [8.471, 7.072, 21.441], [9.883, 1.821, 19.675], [9.882, 8.688, 19.277], [9.277, 7.106, 15.811], [8.474, 3.573, 21.442], [2.066, 8.916, 19.768], [4.479, 3.574, 23.023], [7.063, 5.326, 21.927], [7.309, 8.746, 19.682], [3.53, 10.54, 19.289], [5.946, 7.075, 21.633], [0.38, 1.823, 23.443], [0.379, 8.825, 23.446], [8.74, 3.548, 19.312], [2.043, 5.21, 19.775], [0.9, 5.148, 18.038], [10.123, 3.418, 17.774], [4.868, 3.635, 17.727], [3.225, 0.074, 21.434], [5.626, 8.822, 23.448], [1.821, 7.051, 17.869], [9.731, 3.573, 23.023], [7.391, 3.642, 17.841], [1.812, 5.328, 21.921], [7.374, 1.833, 19.729], [4.892, 0.114, 17.735], [2.163, 0.135, 17.753], [1.816, 1.826, 21.92], [0.695, 7.077, 21.63], [10.261, 6.994, 13.764], [7.066, 1.824, 21.928], [10.158, 0.211, 17.791], [4.612, 1.842, 19.501], [6.032, 8.913, 17.872], [8.647, 7.114, 19.386], [5.951, 3.575, 21.636], [7.324, 5.412, 19.778], [1.815, 8.826, 21.919], [0.7, 0.075, 21.63], [0.377, 5.325, 23.446], [5.624, 5.325, 23.449], [2.154, 3.521, 17.747], [3.483, 3.569, 19.332], [9.728, 7.074, 23.023], [8.477, 0.068, 21.442], [4.572, 5.338, 19.584], [2.086, 1.838, 19.788], [6.043, 9.008, 15.837], [0.822, 1.816, 18.219], [3.223, 3.576, 21.439], [9.733, 0.072, 23.022], [8.437, 5.326, 23.396], [8.44, 1.826, 23.398], [0.929, 9.0, 17.999], [3.183, 5.33, 23.392], [7.406, 0.089, 17.808], [8.032, 7.065, 17.446], [7.064, 8.824, 21.926], [3.219, 7.083, 21.437], [0.698, 3.576, 21.63], [3.187, 1.827, 23.392], [4.476, 7.076, 23.021], [5.627, 1.824, 23.449], [6.003, 5.248, 18.232], [6.104, 1.847, 15.943], [8.437, 8.823, 23.399], [6.092, 1.817, 17.992], [5.292, 6.927, 17.492], [6.117, 0.22, 14.883], [1.942, 6.362, 14.833], [4.077, 3.248, 15.376], [5.378, 7.058, 14.76], [3.349, 7.08, 19.357], [0.194, -0.146, 14.289], [2.117, 5.649, 11.427], [1.778, 4.334, 13.348], [10.439, 5.631, 16.271], [8.682, 8.413, 12.18], [8.849, 3.482, 15.378], [10.507, 8.524, 16.236], [9.844, 5.456, 19.283]]}, "run_times": ["melt and quench of 2 cells with the learned potential PET-MAD, 64 runs (158 atoms): 2,250 to 5,019 s each on 4 vCPUs (AMD EPYC, Intel Xeon).", "r²SCAN relaxation, 125 runs (158 atoms): 89 to 966 s each on 16 vCPUs (AMD EPYC, Intel Xeon).", "HSE06 single point, 4 runs (158 atoms): 521 to 695 s each on 16 vCPUs (AMD EPYC, Intel Xeon)."]}